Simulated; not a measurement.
{"material": "C2/c Cu₆Sn₅(110) on P6/mmm YB₂(10-11)", "family": "joints between two conductors", "design": {"substrate": "YB2", "film": "Cu6Sn5", "fit": 1}, "method": "One abrupt interface between two stoichiometric slabs in vacuum, at 0 K, with the film strained to the substrate. Indices are on the axes of each space group's standard setting. Each crystal was relaxed beforehand in r²SCAN+rVV10 in VASP. The learned potential PET-MAD ranked its faces and endings, and with D3 chose the arrangement, and but for magnetic metals and some other magnets set the film's thinning and inner displacements and each slab's far face, which DFT holds as they are. r²SCAN+rVV10 in our DFT code (PAW, 480 eV, dipole correction) relaxed up to 6 Å on each side of the interface, and the same atoms of each slab alone, for up to three pairs of endings. The values are those of the pair with the highest work of separation less the cost of its two cuts, which is the potential's less what the bare slabs gain in DFT. That pair's bare film is then compared, by its shape, with a table, made once beforehand, of the substrates that this library's calculations relaxed for the same cut of its face. Here the most like of them lies clearly above the lowest in a cell that tiles this one, of those with no more paired anions. So the film is also started from that lowest slab, strained to fit, and relaxed and run in the same way as the search's. It ends 0.23 J/m² lower, so the work of separation, the film's bare levels and the contact potential are that film's.", "check_against_measurements": {"summary": "The works were compared with published values for 30 pairs. The 6 pairs of solid elements, whose values rest on estimated surface energies, were 0.27 J/m² off (root mean square), but the 24 of a metal on a carbide, nitride or boride, mostly measured as liquid drops and then raised by 28% (the median by which the solid metals' calculated surface energies exceed their liquids' measured surface tensions), were 1.3 J/m² too high on average, and their differences hardly beat predicting none (1.15 against 1.26 J/m²). The work functions of 41 faces, nearly all of elements, were 0.31 eV off, and 0.11 eV too low on average. Works between other compounds, and the distance, are unchecked. About a fifth of the library was added after this comparison: most of its magnets, ordered alloys and semimetals, every crystal of over 24 atoms, and those with Pr, Nd or a noble gas.", "properties": {"work of separation": {"bar": "missed, with an error in a change of 1.18 J/m², against a bar of 0.45 and 1.44 for predicting no change", "least_change_taken_as_resolved": "1.45 J/m²"}, "contact potential": {"bar": "missed, with an error in a change of 0.41 eV, against a bar of 0.30 and 0.82 for predicting no change", "least_change_taken_as_resolved": "0.45 eV"}}}, "warnings": ["Nothing tests how far the two crystals would react in time, or whether this interface could be grown. Other faces, endings or oxygen contents can give very different values."], "caution": "Some of these results are doubtful; see the notes after them.", "substrate": {"formula": "YB2", "space_group": "P6/mmm", "lattice_lengths_A": [3.296, 3.296, 3.86], "face": "(10-11)", "cells_in_the_ending": 1, "outer_planes_before_relaxing": "B, Y at 0.4 Å, B at 0.8 Å, B at 2.3 Å", "on_the_relaxed_bare_face": "each element's outermost atom lies at a depth of 0.0 Å for Y and 0.0 Å for B", "bare_work_function_eV": 3.3}, "film": {"formula": "Cu6Sn5", "space_group": "C2/c", "lattice_lengths_A": [10.944, 7.237, 9.824], "face": "(110)", "cells_in_the_ending": 1, "outer_planes_before_relaxing": "Cu₂, Sn at 0.3 Å, Cu₂Sn₂ at 1.3 Å, Cu at 1.6 Å", "on_the_relaxed_bare_face": "each element's outermost atom lies at a depth of 0.0 Å for Sn and 0.8 Å for Cu", "note": "The lattice lengths are the unstrained crystal's, and the bare levels the strained film's.", "bare_work_function_eV": 4.43}, "fit": "2 cells of Cu₆Sn₅(110) on 8 of YB₂(10-11), with [1-10] along [1-210], in 126.6 Å² and 232 atoms; the film is strained by +1.9% and −2.8% in the plane and +0.7% along its normal", "values": {"work_of_separation_J_per_m2": 2.14, "shortest_distance_across_A": 1.97, "contact_potential_eV": 1.13}, "standard_errors": {}, "definitions": {"work_of_separation_J_per_m2": "The energy to part the interface into two relaxed slabs, with the film still strained.", "shortest_distance_across_A": "The shortest distance between an atom of the substrate and one of the film.", "contact_potential_eV": "The film's work function less the substrate's, on the bare faces that join."}, "search": ["the learned potential PET-MAD, with D3's dispersion, relaxed 48 placings of 3 pairs of endings, and has a work of separation of 2.82 J/m² for this one, against its own bare slabs", "YB₂ ends, before relaxing and in one cell of its face, in B, Y at 0.4 Å, B at 0.8 Å, B at 2.3 Å", "Cu₆Sn₅ ends, before relaxing and in one cell of its face, in Cu₂, Sn at 0.3 Å, Cu₂Sn₂ at 1.3 Å, Cu at 1.6 Å"], "other_endings": ["with Cu₆Sn₅ ending in CuSn, Cu₂Sn₂ at 1.0 Å, Cu at 1.3 Å, Sn at 1.9 Å (the cut goes through a plane of Cu₂Sn, and leaves it partly filled, with CuSn), the search's own cells rank 0.32 J/m² behind in the same DFT, and that pair was taken no further", "with Cu₆Sn₅ ending in Sn, CuSn at 0.7 Å, CuSn at 1.1 Å, Cu₂Sn₂ at 2.1 Å, the search's own cells rank 0.52 J/m² behind in the same DFT, and that pair was taken no further"], "bonding": "shortest distance across 1.97 Å (Cu–B, the film's atom first); contacts within 1.17 times their covalent radii and 0.7 Å of both atoms' shortest: Cu–B 11.9 per nm² at 1.97–2.43 Å, Sn–B 3.2 per nm² at 2.42–2.51 Å, Sn–Y 5.5 per nm² at 3.01–3.63 Å, Cu–Y 4.0 per nm² at 3.11–3.50 Å", "structure": {"cell_A": [[-6.592, 0.0, 0.0], [3.296, -19.203, 0.0], [0.0, 0.0, 38.4]], "symbols": "B Y B B Y B B Y B B Y B B Y B B Y B B Y B B Y B B Y B B Y B B Y B B Y B B Y B B Y B B Y B B Y B B Y B B Y B B Y B B Y B B Y B B Y B B Y B B Y B B Y B B Y B B Y B B Y B B Y B B Y B B Y B B Y B B Y B B Y B B Y B B Y B B Y B B Y B B Y B B Y B B Y B B Y B B Y B B Y B B Y B B Y B B Y B B Y B Sn Sn Cu Cu Sn Sn Sn Cu Cu Cu Sn Cu Cu Sn Cu Cu Cu Sn Sn Sn Cu Cu Sn Sn Cu Cu Sn Sn Sn Cu Cu Cu Sn Cu Cu Sn Cu Cu Cu Sn Sn Sn Cu Cu Sn Sn Cu Cu Sn Sn Sn Cu Cu Cu Sn Cu Cu Sn Cu Cu Cu Sn Sn Sn Cu Cu Sn Sn Cu Cu Sn Sn Sn Cu Cu Cu Sn Cu Cu Sn Cu Cu Cu Sn Sn Sn Cu Cu", "substrate_atoms": 144, "positions_from_the_learned_potential_A": [[-1.65, -11.23, 6.86], [0.0, -13.36, 6.82], [0.0, -10.68, 7.33], [-1.65, -14.25, 8.87], [-1.65, -11.61, 9.31], [-0.0, -13.71, 9.59], [0.0, -12.58, 11.17], [0.0, -9.89, 11.55], [-1.65, -12.01, 11.93], [-1.65, -10.88, 13.46], [0.0, -13.0, 13.84], [0.02, -10.31, 14.22], [-1.64, -13.98, 15.79], [-1.61, -11.28, 16.11], [0.02, -13.43, 16.55], [0.04, -12.28, 18.01], [-1.64, -14.38, 18.64], [-1.58, -11.71, 18.6], [-3.29, -6.43, 6.86], [-1.65, -8.56, 6.82], [-1.65, -5.88, 7.33], [-3.3, -9.45, 8.87], [-3.3, -6.81, 9.31], [-1.65, -8.91, 9.59], [-1.65, -7.78, 11.17], [-1.65, -5.09, 11.55], [-3.3, -7.21, 11.93], [-3.3, -6.08, 13.46], [-1.65, -8.19, 13.84], [-1.65, -5.51, 14.22], [-3.27, -9.18, 15.75], [-3.28, -6.46, 16.09], [-1.59, -8.61, 16.49], [-1.6, -7.45, 17.94], [-3.19, -9.55, 18.4], [-3.22, -6.94, 18.5], [-4.94, -1.63, 6.86], [-3.3, -3.76, 6.82], [-3.29, -1.08, 7.33], [-4.94, -4.65, 8.87], [-4.94, -2.01, 9.31], [-3.3, -4.11, 9.59], [-3.29, -2.98, 11.17], [-3.3, -0.29, 11.55], [-4.94, -2.41, 11.93], [-4.94, -1.28, 13.46], [-3.3, -3.39, 13.84], [-3.31, -0.7, 14.21], [-4.95, -4.39, 15.8], [-4.98, -1.69, 16.09], [-3.32, -3.85, 16.56], [-3.34, -2.69, 18.02], [-4.93, -4.8, 18.63], [-5.08, -2.16, 18.51], [1.65, -11.23, 6.86], [-3.3, -13.36, 6.82], [-3.29, -10.68, 7.33], [1.65, -14.25, 8.87], [1.65, -11.61, 9.31], [-3.3, -13.71, 9.59], [-3.29, -12.58, 11.17], [-3.3, -9.89, 11.55], [1.65, -12.01, 11.93], [1.65, -10.88, 13.46], [-3.3, -13.0, 13.84], [-3.28, -10.31, 14.22], [1.66, -13.99, 15.79], [1.67, -11.28, 16.12], [-3.26, -13.44, 16.54], [-3.24, -12.28, 17.98], [1.64, -14.38, 18.53], [1.73, -11.74, 18.58], [0.0, -6.43, 6.86], [-4.94, -8.56, 6.82], [-4.94, -5.88, 7.33], [0.0, -9.45, 8.87], [-0.0, -6.81, 9.31], [-4.94, -8.91, 9.59], [-4.94, -7.78, 11.17], [-4.94, -5.09, 11.55], [0.0, -7.21, 11.93], [-0.0, -6.08, 13.46], [-4.94, -8.19, 13.84], [-4.95, -5.51, 14.22], [0.03, -9.18, 15.76], [0.02, -6.46, 16.11], [-4.91, -8.62, 16.5], [-4.88, -7.46, 17.96], [0.1, -9.49, 18.54], [0.03, -6.9, 18.56], [-1.65, -1.63, 6.86], [0.0, -3.76, 6.82], [0.0, -1.08, 7.33], [-1.65, -4.65, 8.87], [-1.65, -2.01, 9.31], [-0.0, -4.11, 9.59], [0.0, -2.98, 11.17], [0.0, -0.29, 11.55], [-1.65, -2.41, 11.93], [-1.65, -1.28, 13.46], [0.0, -3.39, 13.84], [-0.02, -0.71, 14.21], [-1.66, -4.39, 15.79], [-1.68, -1.69, 16.11], [-0.04, -3.85, 16.53], [-0.06, -2.7, 17.96], [-1.66, -4.8, 18.65], [-1.68, -2.14, 18.6], [0.0, -16.03, 6.86], [1.65, -18.16, 6.82], [1.65, -15.48, 7.33], [0.0, -19.05, 8.87], [-0.0, -16.41, 9.31], [1.65, -18.51, 9.59], [1.65, -17.38, 11.17], [1.65, -14.69, 11.55], [0.0, -16.81, 11.93], [-0.0, -15.68, 13.46], [1.65, -17.8, 13.84], [1.65, -15.11, 14.22], [-0.03, -18.79, 15.74], [-0.02, -16.07, 16.12], [1.61, -18.22, 16.49], [1.6, -17.09, 17.97], [-0.11, -19.15, 18.41], [-0.05, -16.58, 18.6], [-3.29, -16.03, 6.86], [-1.65, -18.16, 6.82], [-1.65, -15.48, 7.33], [-3.3, -19.05, 8.87], [-3.3, -16.41, 9.31], [-1.65, -18.51, 9.59], [-1.65, -17.38, 11.17], [-1.65, -14.69, 11.55], [-3.3, -16.81, 11.93], [-3.3, -15.68, 13.46], [-1.65, -17.8, 13.84], [-1.65, -15.11, 14.23], [-3.33, -18.79, 15.75], [-3.31, -16.07, 16.12], [-1.7, -18.23, 16.48], [-1.69, -17.06, 17.91], [3.21, -19.14, 18.48], [-3.34, -16.54, 18.59], [0.07, -14.39, 31.58], [-3.06, -15.08, 31.18], [0.31, -11.94, 30.67], [1.29, -16.56, 30.62], [-0.91, -18.2, 30.68], [0.42, -9.49, 29.97], [-3.9, -12.45, 29.85], [-1.77, -10.92, 29.56], [-0.9, -15.78, 29.47], [-3.08, -17.05, 29.38], [-0.58, -13.29, 28.71], [-3.78, -9.82, 28.51], [-2.92, -14.63, 28.39], [1.37, -15.94, 28.05], [-2.7, -12.12, 27.45], [1.72, -13.4, 27.31], [2.58, -18.28, 27.26], [-1.66, -16.95, 27.2], [-1.34, -9.93, 27.09], [1.8, -10.97, 26.2], [-0.41, -12.47, 26.17], [0.62, -17.23, 25.86], [-2.6, -14.12, 25.74], [0.89, -14.58, 25.0], [-2.41, -11.51, 24.97], [-1.3, -16.21, 24.61], [-3.5, -17.67, 24.72], [-0.25, -18.76, 23.85], [-0.11, -11.93, 23.52], [-4.52, -10.44, 23.68], [-3.42, -15.27, 23.48], [1.02, -16.54, 23.27], [-3.46, -12.71, 22.79], [2.24, -18.67, 22.51], [1.12, -14.14, 21.92], [-1.14, -15.65, 21.99], [0.63, -12.3, 20.21], [-1.24, -13.19, 21.48], [0.35, -17.82, 21.16], [2.57, -16.29, 20.95], [-4.44, -9.95, 21.17], [-1.46, -10.74, 20.84], [-3.43, -12.36, 20.14], [-1.67, -17.15, 19.97], [-1.58, -4.79, 31.58], [-4.71, -5.48, 31.18], [-1.34, -2.34, 30.67], [-0.36, -6.96, 30.62], [-2.56, -8.6, 30.68], [2.07, -19.09, 29.97], [-5.54, -2.85, 29.85], [-3.42, -1.32, 29.56], [-2.55, -6.18, 29.47], [-4.73, -7.45, 29.38], [-2.23, -3.68, 28.71], [-5.42, -0.22, 28.51], [-4.56, -5.02, 28.39], [-0.28, -6.34, 28.05], [-4.35, -2.52, 27.45], [0.07, -3.8, 27.31], [0.94, -8.67, 27.26], [-3.31, -7.34, 27.2], [-2.99, -0.33, 27.09], [0.15, -1.37, 26.2], [-2.05, -2.87, 26.17], [-1.02, -7.63, 25.86], [-4.24, -4.52, 25.74], [-0.85, -5.0, 25.02], [-3.96, -1.95, 24.9], [-3.1, -6.59, 24.56], [1.27, -8.09, 24.61], [-2.24, -9.13, 23.95], [-1.55, -2.27, 23.57], [-5.87, -0.81, 23.72], [-5.25, -5.66, 23.5], [-0.92, -6.98, 23.3], [-4.89, -3.14, 22.6], [0.0, -9.21, 22.44], [-0.48, -4.51, 22.24], [-3.13, -5.94, 21.84], [-0.02, -2.8, 20.13], [-2.45, -3.54, 21.37], [-2.09, -8.3, 21.29], [0.08, -6.69, 20.93], [-5.28, -0.18, 21.28], [-1.94, -1.09, 20.8], [-4.14, -2.37, 20.22], [-4.25, -7.55, 20.12]], "relaxed_positions_A": [[-1.65, -11.23, 6.86], [0.0, -13.36, 6.82], [0.0, -10.68, 7.33], [-1.65, -14.25, 8.87], [-1.65, -11.61, 9.31], [-0.0, -13.71, 9.59], [0.0, -12.58, 11.17], [0.0, -9.89, 11.55], [-1.65, -12.01, 11.93], [-1.65, -10.88, 13.46], [0.0, -13.0, 13.84], [0.02, -10.31, 14.21], [-1.64, -13.99, 15.77], [-1.61, -11.29, 16.11], [0.02, -13.45, 16.54], [0.03, -12.29, 18.0], [-1.63, -14.41, 18.64], [-1.6, -11.74, 18.58], [-3.29, -6.43, 6.86], [-1.65, -8.56, 6.82], [-1.65, -5.88, 7.33], [-3.3, -9.45, 8.87], [-3.3, -6.81, 9.31], [-1.65, -8.91, 9.59], [-1.65, -7.78, 11.17], [-1.65, -5.09, 11.55], [-3.3, -7.21, 11.93], [-3.3, -6.08, 13.46], [-1.65, -8.19, 13.84], [-1.64, -5.51, 14.21], [-3.27, -9.19, 15.74], [-3.28, -6.46, 16.09], [-1.59, -8.63, 16.49], [-1.61, -7.48, 17.92], [-3.2, -9.58, 18.41], [-3.24, -6.97, 18.49], [-4.94, -1.63, 6.86], [-3.3, -3.76, 6.82], [-3.29, -1.08, 7.33], [-4.94, -4.65, 8.87], [-4.94, -2.01, 9.31], [-3.3, -4.11, 9.59], [-3.29, -2.98, 11.17], [-3.3, -0.29, 11.55], [-4.94, -2.41, 11.93], [-4.94, -1.28, 13.46], [-3.3, -3.39, 13.84], [-3.3, -0.71, 14.21], [-4.95, -4.39, 15.77], [-4.97, -1.69, 16.09], [-3.32, -3.85, 16.53], [-3.33, -2.7, 17.99], [-4.93, -4.83, 18.61], [-5.05, -2.19, 18.5], [1.65, -11.23, 6.86], [-3.3, -13.36, 6.82], [-3.29, -10.68, 7.33], [1.65, -14.25, 8.87], [1.65, -11.61, 9.31], [-3.3, -13.71, 9.59], [-3.29, -12.58, 11.17], [-3.3, -9.89, 11.55], [1.65, -12.01, 11.93], [1.65, -10.88, 13.46], [-3.3, -13.0, 13.84], [-3.28, -10.31, 14.22], [1.66, -13.99, 15.77], [1.67, -11.29, 16.12], [-3.26, -13.45, 16.52], [-3.24, -12.3, 17.95], [1.64, -14.41, 18.53], [1.73, -11.76, 18.56], [0.0, -6.43, 6.86], [-4.94, -8.56, 6.82], [-4.94, -5.88, 7.33], [0.0, -9.45, 8.87], [-0.0, -6.81, 9.31], [-4.94, -8.91, 9.59], [-4.94, -7.78, 11.17], [-4.94, -5.09, 11.55], [0.0, -7.21, 11.93], [0.0, -6.08, 13.46], [-4.94, -8.19, 13.84], [-4.94, -5.51, 14.22], [0.03, -9.19, 15.75], [0.03, -6.47, 16.11], [-4.9, -8.64, 16.49], [-4.89, -7.48, 17.95], [0.11, -9.52, 18.52], [0.02, -6.92, 18.55], [-1.65, -1.63, 6.86], [0.0, -3.76, 6.82], [0.0, -1.08, 7.33], [-1.65, -4.65, 8.87], [-1.65, -2.01, 9.31], [-0.0, -4.11, 9.59], [0.0, -2.98, 11.17], [0.0, -0.29, 11.55], [-1.65, -2.41, 11.93], [-1.65, -1.28, 13.46], [0.0, -3.39, 13.84], [-0.02, -0.71, 14.21], [-1.65, -4.39, 15.77], [-1.68, -1.69, 16.11], [-0.03, -3.86, 16.52], [-0.05, -2.73, 17.94], [-1.66, -4.84, 18.66], [-1.68, -2.17, 18.59], [0.0, -16.03, 6.86], [1.65, -18.16, 6.82], [1.65, -15.48, 7.33], [0.0, -19.05, 8.87], [-0.0, -16.41, 9.31], [1.65, -18.51, 9.59], [1.65, -17.38, 11.17], [1.65, -14.69, 11.55], [0.0, -16.81, 11.93], [0.0, -15.68, 13.46], [1.65, -17.8, 13.84], [1.65, -15.11, 14.22], [-0.02, -18.79, 15.74], [-0.02, -16.07, 16.12], [1.61, -18.24, 16.5], [1.6, -17.11, 17.96], [-0.11, -19.17, 18.43], [-0.05, -16.61, 18.58], [-3.29, -16.03, 6.86], [-1.65, -18.16, 6.82], [-1.65, -15.48, 7.33], [-3.3, -19.05, 8.87], [-3.3, -16.41, 9.31], [-1.65, -18.51, 9.59], [-1.65, -17.38, 11.17], [-1.65, -14.69, 11.55], [-3.3, -16.81, 11.93], [-3.3, -15.68, 13.46], [-1.65, -17.8, 13.84], [-1.64, -15.12, 14.22], [-3.32, -18.79, 15.74], [-3.31, -16.08, 16.12], [-1.7, -18.25, 16.48], [-1.69, -17.08, 17.91], [3.23, -19.18, 18.48], [-3.33, -16.56, 18.58], [0.04, -14.4, 31.62], [-3.09, -15.08, 31.22], [0.28, -11.94, 30.71], [1.26, -16.57, 30.66], [-0.95, -18.2, 30.72], [0.39, -9.49, 30.01], [-3.93, -12.46, 29.89], [-1.8, -10.92, 29.6], [-0.93, -15.79, 29.51], [-3.12, -17.05, 29.42], [-0.61, -13.29, 28.75], [-3.81, -9.83, 28.54], [-2.95, -14.63, 28.43], [1.34, -15.94, 28.09], [-2.74, -12.13, 27.49], [1.68, -13.41, 27.35], [2.55, -18.28, 27.3], [-1.69, -16.95, 27.24], [-1.37, -9.94, 27.13], [1.77, -10.97, 26.24], [-0.44, -12.48, 26.21], [0.59, -17.23, 25.9], [-2.63, -14.13, 25.78], [0.85, -14.6, 25.04], [-2.46, -11.52, 25.0], [-1.33, -16.2, 24.64], [-3.53, -17.67, 24.75], [-0.28, -18.76, 23.9], [-0.15, -11.89, 23.59], [-4.54, -10.43, 23.71], [-3.47, -15.26, 23.52], [0.97, -16.55, 23.31], [-3.5, -12.73, 22.76], [2.2, -18.68, 22.53], [1.06, -14.19, 21.97], [-1.22, -15.66, 22.03], [0.67, -12.34, 20.23], [-1.23, -13.17, 21.52], [0.3, -17.82, 21.2], [2.56, -16.31, 20.98], [-4.44, -9.96, 21.18], [-1.42, -10.74, 20.83], [-3.38, -12.34, 20.11], [-1.7, -17.17, 19.98], [-1.61, -4.8, 31.62], [-4.74, -5.48, 31.22], [-1.37, -2.34, 30.71], [-0.39, -6.96, 30.66], [-2.6, -8.6, 30.72], [2.04, -19.09, 30.01], [-5.58, -2.86, 29.89], [-3.45, -1.32, 29.6], [-2.58, -6.19, 29.51], [-4.76, -7.45, 29.42], [-2.26, -3.69, 28.75], [-5.46, -0.23, 28.54], [-4.6, -5.03, 28.43], [-0.31, -6.34, 28.09], [-4.38, -2.53, 27.49], [0.04, -3.81, 27.35], [0.9, -8.68, 27.3], [-3.34, -7.35, 27.24], [-3.02, -0.34, 27.13], [0.12, -1.37, 26.24], [-2.09, -2.87, 26.21], [-1.06, -7.63, 25.9], [-4.28, -4.52, 25.78], [-0.89, -5.01, 25.06], [-4.0, -1.94, 24.97], [-3.11, -6.59, 24.58], [1.27, -8.1, 24.67], [-2.25, -9.15, 23.97], [-1.58, -2.23, 23.62], [-5.88, -0.8, 23.75], [-5.27, -5.66, 23.55], [-0.93, -6.98, 23.32], [-4.9, -3.13, 22.64], [0.01, -9.19, 22.48], [-0.5, -4.51, 22.3], [-3.17, -5.95, 21.85], [-0.03, -2.85, 20.14], [-2.46, -3.54, 21.43], [-2.08, -8.29, 21.3], [0.1, -6.66, 20.96], [-5.31, -0.2, 21.29], [-1.93, -1.12, 20.79], [-4.17, -2.38, 20.25], [-4.27, -7.57, 20.12]], "largest_force_eV_per_A": 0.032}, "notes_on_the_results": {"warnings": ["The joined cell has rearranged, moving an atom of Cu in Cu₆Sn₅ by 1.6 Å, and another search could end elsewhere.", "Alone, the slab of Cu₆Sn₅ has rearranged, moving an atom of Cu by 2.9 Å. Its bare levels are that slab's, and the work is measured against it.", "The joined cell is the search's own, and wasn't started again from the lower bare film, so it may not be the lowest. A lower one would have a higher work, and could have another line-up and dipole.", "The comparison with measurements had each search's own bare slabs and joined cell, so it doesn't test a work that is found this way."]}, "run_times": ["structure search with the learned potential PET-MAD and D3 (232 atoms): 684 s on 16 vCPUs (AMD EPYC).", "r²SCAN+rVV10 relaxation of a slab in our DFT code, 7 runs (88 to 232 atoms): 130 to 1,326 s each on 16 vCPUs (AMD EPYC).", "r²SCAN+rVV10 single point of a slab in our DFT code, 3 runs (232 atoms): 428 to 941 s each on 60 vCPUs (Intel Xeon).", "r²SCAN+rVV10 single point of a slab in our DFT code, 4 runs (88 to 144 atoms): 143 to 294 s each on 16 vCPUs (AMD EPYC, Intel Xeon).", "r²SCAN+rVV10 relaxation of the film that starts from the table's slab in our DFT code (88 atoms): 585 s on 16 vCPUs (Intel Xeon).", "r²SCAN+rVV10 single point of the film that starts from the table's slab in our DFT code (88 atoms): 219 s on 16 vCPUs (Intel Xeon)."]}